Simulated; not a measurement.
{"formula": "BaSrZn3", "space_group": "Cmcm", "property": "electric field gradients and quadrupole couplings", "method": {"name": "r²SCAN+rVV10", "program": "dft", "known_error": "In our tests on 74 crystals, 83 quadrupole couplings of various elements lay typically 10% from the measured ones, and within 25% four times in five, though small ones can be far off."}, "notes": ["The gradients are for atoms at rest. Vzz is the tensor's principal value of largest size. A coupling is the size of eQVzz/h, for the isotope's tabulated quadrupole moment Q (Stone, IAEA, INDC(NDS)-0833, 2021). A site's number counts its element's sites in the structure's order."], "caution": "Some of these results are doubtful; see the notes after them.", "values": {"sites": {"Ba": {"Vzz_1e21_V_per_m2": 0.27, "asymmetry": 0.19, "isotope": "137Ba", "quadrupole_coupling_size_MHz": 1.54, "highest_NQR_line_MHz": 0.775}, "Sr": {"Vzz_1e21_V_per_m2": -2.05, "asymmetry": 0.02, "isotope": "87Sr", "quadrupole_coupling_size_MHz": 15.1, "highest_NQR_line_MHz": 2.52}, "Zn1": {"Vzz_1e21_V_per_m2": 5.68, "asymmetry": 0.61, "Vzz_axis": "along a", "isotope": "67Zn", "quadrupole_coupling_size_MHz": 16.8, "highest_NQR_line_MHz": 4.73}, "Zn2": {"Vzz_1e21_V_per_m2": 7.0, "asymmetry": 0.13, "Vzz_axis": "along a", "isotope": "67Zn", "quadrupole_coupling_size_MHz": 20.7, "highest_NQR_line_MHz": 6.18}, "Zn3": {"Vzz_1e21_V_per_m2": 6.57, "asymmetry": 0.29, "Vzz_axis": "along a", "isotope": "67Zn", "quadrupole_coupling_size_MHz": 19.4, "highest_NQR_line_MHz": 5.72}}}, "structure": {"cell": {"a": 4.31, "b": 30.02, "c": 4.513}, "sites": [["Ba", "4c", 0, 0.1956, 0.25], ["Sr", "4c", 0, 0.9367, 0.25], ["Zn", "4c", 0, 0.3501, 0.25], ["Zn", "4c", 0, 0.5213, 0.25], ["Zn", "4c", 0, 0.607, 0.25]], "relaxed_in": "r²SCAN+rVV10", "starting_structure": "a calculated one from the Alexandria database"}, "ground_state": {"method": "r²SCAN+rVV10", "program": "dft", "energy_above_hull_meV_per_atom": 22, "magnetic_order": "none"}, "notes_on_the_results": {"notes": ["At Ba and Sr, a coarser mesh of k-points may change the gradient by up to a quarter, or by 0.04 × 10²¹ V/m² where it is small."]}, "run_times": {"this_property": ["r²SCAN+rVV10 single point with electric field gradients, 2 runs (10 atoms): 23 s (630 k-points) and 34 s (1,440 k-points) on 16 vCPUs (AMD EPYC)."]}}